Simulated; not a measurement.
{"series": "Ni in silicides, on a metal's site", "what_changes": "the host", "about": "These values are gathered from the members' own records, and the series may have further members that aren't given here. A pair of members is compared in the methods that have both. The methods disagree on it if two put it in opposite orders, each by more than any stated margin, and it's otherwise too close to tell if one is within that margin. Signs are counted likewise. A percentage is null where the mean size is within the margin. Agreement between methods doesn't show that they're right.", "quantities": [{"quantity": "the solution energy from the guest's element, with the replaced atom going to its own pure element, in eV", "methods_and_checks": [{"for": ["C49 TiSi₂ (Ti site)", "TiSi (Ti site)", "TiSi₂ (Ti site)", "Ti₅Si₃ (Ti site)", "CoSi₂ (Co site)", "ZrSi₂ (Zr site)", "NbSi₂ (Nb site)", "MoSi₂ (Mo site)", "Mo₃Si (Mo site)", "CsCl-type RuSi (Ru site)", "RhSi (Rh site)", "Pd₂Si (Pd site)", "TaSi₂ (Ta site)", "WSi₂ (W site)", "IrSi (Ir site)"], "about": "Calculated in the DFT code at 0 K, at r²SCAN's structures, which began from a learned potential's search. The other methods are single points. These solution energies haven't been checked against measurements."}, {"for": ["VSi₂ (V site)", "CoSi (Co site)"], "about": "The other methods are single points. These solution energies haven't been checked against measurements."}], "members": [{"member": "C49 TiSi₂ (Ti site)", "r²SCAN": 2.59, "PBEsol": 2.48, "RPBE": 2.23, "optB86b-vdW": 2.4}, {"member": "TiSi (Ti site)", "r²SCAN": 2.49, "PBEsol": 2.29, "RPBE": 2.13, "optB86b-vdW": 2.26}, {"member": "TiSi₂ (Ti site)", "r²SCAN": 2.29, "PBEsol": 2.08, "RPBE": 1.97, "optB86b-vdW": 2.08}, {"member": "Ti₅Si₃ (Ti site)", "note": "Its own record lists a doubt.", "r²SCAN": 1.06, "PBEsol": 0.89, "RPBE": 0.87, "optB86b-vdW": 0.92}, {"member": "VSi₂ (V site)"}, {"member": "CoSi (Co site)"}, {"member": "CoSi₂ (Co site)", "r²SCAN": -0.25, "PBEsol": 0.0, "RPBE": -0.04, "optB86b-vdW": 0.01}, {"member": "ZrSi₂ (Zr site)", "r²SCAN": 2.88, "PBEsol": 2.88, "RPBE": 2.61, "optB86b-vdW": 2.79}, {"member": "NbSi₂ (Nb site)", "r²SCAN": 2.66, "PBEsol": 2.32, "RPBE": 2.25, "optB86b-vdW": 2.32}, {"member": "MoSi₂ (Mo site)", "note": "Its own record lists a doubt.", "r²SCAN": 2.38, "PBEsol": 2.12, "RPBE": 2.03, "optB86b-vdW": 2.07}, {"member": "Mo₃Si (Mo site)", "r²SCAN": 1.34, "PBEsol": 1.25, "RPBE": 1.15, "optB86b-vdW": 1.2}, {"member": "CsCl-type RuSi (Ru site)", "r²SCAN": 1.59, "PBEsol": 1.37, "RPBE": 1.36, "optB86b-vdW": 1.36}, {"member": "RhSi (Rh site)", "r²SCAN": 0.81, "PBEsol": 0.72, "RPBE": 0.7, "optB86b-vdW": 0.66}, {"member": "Pd₂Si (Pd site)", "r²SCAN": 0.34, "PBEsol": 0.31, "RPBE": 0.27, "optB86b-vdW": 0.28}, {"member": "TaSi₂ (Ta site)", "r²SCAN": 2.47, "PBEsol": 2.17, "RPBE": 2.08, "optB86b-vdW": 2.14}, {"member": "WSi₂ (W site)", "note": "Its own record lists a doubt.", "r²SCAN": 1.96, "PBEsol": 1.74, "RPBE": 1.6, "optB86b-vdW": 1.66}, {"member": "IrSi (Ir site)", "r²SCAN": 0.18, "PBEsol": 0.03, "RPBE": 0.07, "optB86b-vdW": 0.01}]}, {"quantity": "the migration barrier of the guest and a vacancy as a pair, along the easiest direction, in eV"}, {"quantity": "the activation energy at a fixed concentration of vacancies, in eV"}, {"quantity": "the binding energy of the lowest pair of the guest and a vacancy, positive where they attract, in eV"}]}